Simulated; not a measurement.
{"material": "amorphous SiO₂/largely crystalline HfO₂ with an oxide layer of 75% Be and 25% Ga", "family": "dipole layers between amorphous silica and largely crystalline hafnia", "design": {"dopant": "Ga", "codopant": "Be", "share": 75}, "added_cations_1e14_per_cm2": {"Be": 5.44, "Ga": 1.81}, "method": "Learned potentials made this structure. NEP89 quenched the two films, and PET-MAD relaxed them, and then, with every mass set to 25 u, melted the middle of the stack at 5000 K, held it at 3200 K for 4.5 ps, cooled it to 1400 K in 9 ps and then to 100 K, and relaxed it. r²SCAN at 500 eV (PAW, Γ point, dipole correction) then relaxed it for up to 12 steps, towards 0.12 eV/Å. Atoms tagged 0 stayed where the potentials put them, and those tagged 2 moved as one body. The undoped stacks' and crystalline oxides' values were calculated beforehand in the DFT code, with the same PAW files. A threshold shift is the vacuum step of a blank, which is the same stack with a layer of HfO₂, less this stack's.", "check_against_measurements": "This method missed its check: for six elements, differences between mean shifts were 0.32 V off, where 0.25 was allowed and predicting no change gives 0.44. That supports a large change's direction, and not its size. The other quantities are unchecked. No measured shift was compared for Be. No measured shift was compared for Ga.", "limits": "There is no silicon channel, gate metal or fixed charge, and the layer was put at the interface by hand. The potentials have no explicit long-range electrostatics. PET-MAD's energies favour large dipoles more than r²SCAN's do, so it probably exaggerates differences between layers. The slab's free faces can set its gap. The melt's height is fixed by an assumed volume for each oxide, which the added thickness mostly repeats.", "note": "This is one small glass. Its step scatters from glass to glass by 0.6 to 1.2 V, depending on the layer, so only the mean of many is a prediction. A state's shares are as the DFT code divides it among the atoms, and another division would give other shares.", "zero_of_the_shifts": "The blank only adds HfO₂ to HfO₂, which should shift nothing, yet its vacuum step lies 0.26 ± 0.05 V from that of the stack with no layer, for an unknown cause. So the zero of these shifts is unsure by about that much, and those from the blank were mostly more negative than the measured ones.", "threshold_shift_of_all_cells_V": {"mean": 0.144, "standard_error": 0.078, "cells": 127, "mean_from_the_stack_with_no_layer": 0.412}, "r2SCAN": {"vacuum_step_hafnia_less_silica_eV": -1.825, "slab_gap_eV": 4.321, "highest_filled_state_shares": {"Si": 0.01, "O": 0.94, "Hf": 0.01, "Be": 0.02, "Ga": 0.01}, "lowest_empty_state_shares": {"Si": 0.0, "O": 0.4, "Hf": 0.6, "Be": 0.0, "Ga": 0.0}, "threshold_shift_V": 0.03, "largest_force_left_eV_per_angstrom": 0.345, "dopants": {"Be": {"effective_coordination_number": 3.17, "oxygen_bond_angstrom": 1.605, "share_of_its_oxygens_on_Si": 0.31, "share_of_its_oxygens_on_Hf": 0.75}, "Ga": {"effective_coordination_number": 3.24, "oxygen_bond_angstrom": 1.827, "share_of_its_oxygens_on_Si": 0.57, "share_of_its_oxygens_on_Hf": 0.43}}, "Si_O_Si_bridges": 43, "oxygens_on_one_Si": 10, "O_O_bonds": 0}, "structure_from_the_learned_potentials": {"cell_angstrom": [10.5, 10.5, 28.0], "elements": "Si O O Si O O Si O O O O O O O O O O O Si Si O Si O O O O Si Si O O Si O O Si Si O Si O Si Si O O O O Si Si O O O O O O O Si Si O O O Si Si Si O O Si O O O Si O O O Si O O O O Hf O O O O Hf O O O O Hf O O O O O O Hf O Hf O O Hf O O O O Hf Hf Hf Hf Hf O Hf Hf Hf Hf O Hf Hf Hf O Hf O O O O Hf O Hf O O O O O O O O O O Hf O O Hf O Hf O O Be Be Ga Be O O O Be Be Ga O Be O O O O O", "tags": "00100110100011011001000010011011101100100111100001101101110010010111010111121121111211222212122221221222112121112122112211122111221212221122211211111111111111111", "positions_angstrom": [[9.808, 4.388, 6.127], [6.827, 3.411, 7.921], [7.682, 6.169, 11.883], [0.954, 9.727, 6.574], [6.502, 7.398, 5.578], [3.891, 8.522, 9.55], [3.602, 4.87, 9.578], [2.878, 5.903, 8.483], [8.298, 7.776, 9.913], [0.759, 0.532, 5.589], [5.803, 4.938, 6.13], [9.678, 7.114, 7.582], [2.849, 3.958, 15.475], [3.415, 10.187, 11.506], [9.866, 4.404, 7.742], [0.452, 6.392, 9.705], [1.149, 3.607, 12.563], [4.779, 7.23, 7.415], [6.358, 0.833, 6.562], [7.042, 0.585, 10.401], [8.28, 4.0, 5.733], [10.03, 7.358, 6.019], [0.396, 3.266, 5.634], [7.738, 0.859, 7.461], [6.409, 4.084, 10.487], [0.888, 8.255, 5.893], [6.811, 3.658, 6.324], [8.402, 7.602, 11.543], [1.218, 9.231, 10.355], [4.859, 0.7, 7.278], [10.241, 4.934, 9.255], [2.148, 7.026, 11.524], [7.447, 1.122, 11.841], [3.263, 0.778, 7.713], [5.858, 3.211, 9.197], [4.636, 6.094, 9.937], [3.914, 7.117, 8.759], [10.159, 9.804, 7.596], [4.542, 9.131, 10.963], [6.037, 6.415, 6.774], [4.265, 3.652, 8.74], [0.502, 3.681, 9.938], [6.062, 1.667, 9.641], [2.861, 4.036, 10.747], [3.27, 7.06, 12.726], [0.844, 1.93, 6.439], [7.196, 6.24, 7.932], [6.655, 10.052, 5.581], [10.175, 5.834, 5.452], [1.471, 1.492, 11.071], [8.778, 4.981, 9.919], [2.39, 1.992, 7.002], [10.033, 7.696, 11.772], [2.183, 0.113, 10.541], [7.415, 8.677, 5.976], [7.656, 8.643, 12.506], [8.555, 0.363, 9.637], [3.0, 0.748, 9.28], [9.21, 0.554, 8.108], [8.287, 7.394, 8.35], [1.53, 3.14, 11.07], [6.299, 2.237, 5.718], [8.869, 8.301, 5.331], [0.833, 7.62, 10.782], [10.222, 1.77, 7.639], [8.429, 3.75, 12.268], [4.494, 8.027, 12.181], [5.617, 2.193, 14.82], [7.6, 8.695, 7.618], [5.991, 9.789, 10.593], [2.43, 9.941, 7.242], [7.746, 4.738, 11.125], [4.752, 2.601, 13.491], [10.038, 7.883, 18.241], [2.551, 7.834, 18.088], [6.286, 9.037, 22.658], [9.635, 4.195, 17.362], [5.918, 9.36, 15.238], [2.788, 9.04, 22.659], [10.044, 2.635, 18.518], [7.157, 1.673, 14.592], [9.789, 9.213, 16.654], [6.515, 0.289, 18.963], [4.533, 6.634, 20.655], [1.053, 5.031, 17.276], [0.027, 5.836, 14.139], [4.531, 2.636, 22.231], [9.784, 6.598, 22.616], [1.035, 9.359, 20.846], [2.785, 3.785, 22.669], [8.101, 0.312, 16.916], [6.282, 1.343, 22.602], [8.054, 5.488, 16.996], [2.785, 10.474, 21.126], [1.027, 1.388, 20.646], [6.287, 10.474, 21.129], [4.531, 1.384, 20.646], [0.201, 0.589, 16.573], [9.786, 10.478, 21.132], [9.786, 9.042, 22.664], [9.704, 5.463, 19.048], [4.536, 9.357, 20.84], [8.035, 1.387, 20.65], [4.536, 7.89, 22.236], [1.042, 1.154, 18.428], [8.23, 1.399, 18.606], [1.032, 2.636, 22.236], [3.054, 4.203, 17.378], [6.28, 3.785, 22.659], [1.08, 6.608, 18.577], [8.119, 6.867, 18.486], [10.09, 4.025, 13.615], [8.038, 7.89, 22.237], [9.816, 3.32, 15.527], [6.283, 5.225, 21.135], [2.783, 5.226, 21.142], [6.476, 9.478, 17.377], [4.581, 5.696, 17.093], [1.035, 7.892, 22.241], [9.783, 1.346, 22.607], [3.901, 5.65, 13.133], [2.528, 10.38, 18.806], [8.001, 8.222, 16.848], [9.785, 5.228, 21.143], [8.038, 6.636, 20.654], [4.513, 7.067, 18.564], [9.8, 0.085, 19.017], [7.766, 2.993, 17.489], [8.036, 4.11, 20.849], [8.039, 9.359, 20.844], [2.88, 5.506, 19.068], [2.785, 6.597, 22.612], [6.437, 7.956, 18.78], [2.781, 1.343, 22.597], [1.034, 4.112, 20.854], [6.288, 6.595, 22.607], [9.032, 1.368, 15.232], [9.566, 1.89, 13.412], [4.53, 4.108, 20.844], [8.033, 2.639, 22.236], [9.782, 3.787, 22.668], [6.251, 4.352, 17.319], [6.37, 5.48, 19.04], [1.031, 6.639, 20.658], [2.151, 8.635, 15.207], [4.058, 2.267, 19.123], [7.336, 9.373, 14.093], [0.837, 7.048, 14.479], [3.028, 9.613, 15.914], [4.593, 8.962, 17.679], [0.676, 8.167, 15.613], [8.343, 2.114, 12.482], [3.068, 9.331, 17.619], [3.98, 4.144, 14.09], [5.707, 3.728, 15.467], [4.438, 10.179, 15.518], [8.984, 9.833, 14.765], [4.846, 1.127, 15.756], [4.864, 3.175, 18.183], [2.346, 7.618, 14.0], [2.562, 2.558, 18.546]]}, "structure_after_r2SCAN": {"cell_angstrom": [10.5, 10.5, 28.0], "elements": "Si O O Si O O Si O O O O O O O O O O O Si Si O Si O O O O Si Si O O Si O O Si Si O Si O Si Si O O O O Si Si O O O O O O O Si Si O O O Si Si Si O O Si O O O Si O O O Si O O O O Hf O O O O Hf O O O O Hf O O O O O O Hf O Hf O O Hf O O O O Hf Hf Hf Hf Hf O Hf Hf Hf Hf O Hf Hf Hf O Hf O O O O Hf O Hf O O O O O O O O O O Hf O O Hf O Hf O O Be Be Ga Be O O O Be Be Ga O Be O O O O O", "tags": "00100110100011011001000010011011101100100111100001101101110010010111010111121121111211222212122221221222112121112122112211122111221212221122211211111111111111111", "positions_angstrom": [[9.808, 4.388, 6.127], [6.827, 3.411, 7.921], [7.745, 6.224, 11.854], [0.954, 9.727, 6.574], [6.502, 7.398, 5.578], [3.884, 8.548, 9.498], [3.624, 4.882, 9.577], [2.878, 5.903, 8.483], [8.365, 7.774, 9.88], [0.759, 0.532, 5.589], [5.803, 4.938, 6.13], [9.678, 7.114, 7.582], [2.94, 3.983, 15.289], [3.455, 10.2, 11.482], [9.866, 4.404, 7.742], [0.475, 6.401, 9.662], [1.139, 3.783, 12.461], [4.779, 7.23, 7.415], [6.358, 0.833, 6.562], [7.08, 0.566, 10.438], [8.28, 4.0, 5.733], [10.03, 7.358, 6.019], [0.396, 3.266, 5.634], [7.738, 0.859, 7.461], [6.361, 4.216, 10.414], [0.888, 8.255, 5.893], [6.811, 3.658, 6.324], [8.488, 7.635, 11.495], [1.25, 9.268, 10.327], [4.859, 0.7, 7.278], [10.283, 4.933, 9.236], [2.218, 7.04, 11.417], [7.44, 0.929, 11.99], [3.263, 0.778, 7.713], [5.86, 3.236, 9.197], [4.643, 6.121, 9.93], [3.914, 7.117, 8.759], [10.159, 9.804, 7.596], [4.565, 9.15, 10.894], [6.037, 6.415, 6.774], [4.265, 3.652, 8.74], [0.622, 3.687, 9.834], [6.152, 1.741, 9.76], [2.942, 4.039, 10.77], [3.352, 7.08, 12.607], [0.844, 1.93, 6.439], [7.196, 6.24, 7.932], [6.655, 10.052, 5.581], [10.175, 5.834, 5.452], [1.538, 1.533, 11.11], [8.856, 4.918, 9.986], [2.39, 1.992, 7.002], [10.113, 7.702, 11.728], [2.21, 0.147, 10.544], [7.415, 8.677, 5.976], [7.744, 8.732, 12.324], [8.572, 0.395, 9.658], [3.016, 0.779, 9.278], [9.21, 0.554, 8.108], [8.287, 7.394, 8.35], [1.577, 3.177, 11.038], [6.299, 2.237, 5.718], [8.869, 8.301, 5.331], [0.886, 7.641, 10.716], [10.222, 1.77, 7.639], [8.18, 3.799, 12.29], [4.574, 8.04, 12.083], [5.827, 2.382, 14.679], [7.6, 8.695, 7.618], [6.002, 9.802, 10.498], [2.43, 9.941, 7.242], [7.699, 4.794, 11.094], [4.834, 2.57, 13.399], [10.118, 8.308, 17.973], [2.658, 8.275, 17.722], [6.402, 9.503, 22.304], [9.725, 4.657, 17.009], [6.062, 9.718, 14.79], [2.904, 9.506, 22.305], [10.198, 3.045, 18.064], [7.387, 2.028, 14.263], [9.915, 9.526, 16.327], [6.639, 0.746, 18.608], [4.648, 7.1, 20.301], [1.164, 5.48, 16.909], [0.04, 6.039, 13.981], [4.646, 3.103, 21.877], [9.9, 7.064, 22.262], [1.15, 9.825, 20.492], [2.9, 4.251, 22.315], [8.265, 0.784, 16.576], [6.398, 1.81, 22.248], [8.136, 5.951, 16.631], [2.9, 10.94, 20.772], [1.142, 1.855, 20.292], [6.402, 10.941, 20.775], [4.646, 1.85, 20.292], [0.427, 0.878, 16.228], [9.901, 10.944, 20.778], [9.902, 9.508, 22.31], [9.809, 5.888, 18.692], [4.651, 9.823, 20.486], [8.15, 1.854, 20.296], [4.652, 8.357, 21.882], [1.18, 1.568, 18.089], [8.352, 1.856, 18.269], [1.148, 3.102, 21.882], [3.14, 4.595, 17.102], [6.395, 4.251, 22.305], [1.192, 7.048, 18.213], [8.175, 7.324, 18.145], [10.008, 4.281, 13.349], [8.153, 8.357, 21.883], [9.888, 3.63, 15.25], [6.398, 5.691, 20.781], [2.899, 5.692, 20.788], [6.563, 9.996, 16.967], [4.648, 6.105, 16.715], [1.151, 8.359, 21.887], [9.898, 1.812, 22.253], [3.979, 5.669, 12.984], [2.671, 10.799, 18.421], [8.094, 8.689, 16.557], [9.9, 5.694, 20.788], [8.153, 7.103, 20.3], [4.636, 7.508, 18.184], [9.938, 0.546, 18.682], [7.851, 3.519, 17.316], [8.151, 4.577, 20.495], [8.154, 9.826, 20.49], [2.98, 5.97, 18.732], [2.9, 7.064, 22.258], [6.51, 8.44, 18.424], [2.896, 1.809, 22.243], [1.149, 4.578, 20.5], [6.403, 7.061, 22.253], [9.381, 1.625, 14.979], [9.646, 2.098, 13.135], [4.646, 4.574, 20.49], [8.148, 3.105, 21.882], [9.898, 4.254, 22.314], [6.333, 4.813, 16.968], [6.446, 5.966, 18.678], [1.146, 7.105, 20.304], [2.274, 8.848, 14.93], [4.204, 2.708, 18.813], [7.462, 9.926, 13.613], [0.928, 7.195, 14.331], [3.131, 9.95, 15.484], [4.703, 9.38, 17.225], [0.789, 8.395, 15.389], [8.08, 2.193, 12.699], [3.177, 9.748, 17.217], [4.059, 4.155, 13.899], [5.831, 3.969, 15.178], [4.613, 10.417, 15.213], [9.127, 10.133, 14.457], [5.255, 1.297, 15.758], [4.986, 3.644, 17.879], [2.454, 7.678, 13.87], [2.697, 2.979, 18.293]]}, "run_times": ["melt and quench of 2 cells with the learned potential PET-MAD, 64 runs (161 atoms): 1,880 to 5,848 s each on 4 vCPUs (AMD EPYC, Intel Xeon).", "r²SCAN relaxation, 127 runs (161 atoms): 128 to 845 s each on 16 vCPUs (AMD EPYC, Intel Xeon).", "HSE06 single point, 4 runs (161 atoms): 317 to 617 s each on 16 vCPUs (AMD EPYC)."]}